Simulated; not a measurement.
{"formula": "SiH3F", "space_group": "P2_1/c", "property": "electric field gradients and quadrupole couplings", "method": {"name": "r²SCAN+rVV10", "program": "dft", "known_error": "In our tests on 74 crystals, 83 quadrupole couplings of various elements lay typically 10% from the measured ones, and within 25% four times in five, though small ones can be far off."}, "notes": ["The gradients are for atoms at rest. Vzz is the tensor's principal value of largest size. A coupling is the size of eQVzz/h, for the isotope's tabulated quadrupole moment Q (Stone, IAEA, INDC(NDS)-0833, 2021). A site's number counts its element's sites in the structure's order.", "Our tests had no ²H.", "The remaining notes are on the crystal's structure and ground state.", "In a crystal of molecules, the gap in r²SCAN+rVV10 was typically 35 to 45% narrower than by G₀W₀ in our tests."], "values": {"sites": {"Si": {"Vzz_1e21_V_per_m2": 7.9, "asymmetry": 0.07}, "H1": {"Vzz_1e21_V_per_m2": 1.4, "asymmetry": 0.04, "Vzz_axis": "towards a neighbouring Si", "isotope": "2H", "quadrupole_coupling_size_MHz": 0.096, "highest_NQR_line_MHz": 0.073}, "H2": {"Vzz_1e21_V_per_m2": 1.43, "asymmetry": 0.04, "Vzz_axis": "towards a neighbouring Si", "isotope": "2H", "quadrupole_coupling_size_MHz": 0.099, "highest_NQR_line_MHz": 0.075}, "H3": {"Vzz_1e21_V_per_m2": 1.41, "asymmetry": 0.04, "Vzz_axis": "towards a neighbouring Si", "isotope": "2H", "quadrupole_coupling_size_MHz": 0.098, "highest_NQR_line_MHz": 0.074}, "F": {"Vzz_1e21_V_per_m2": 11.6, "asymmetry": 0.05}}}, "structure": {"cell": {"a": 4.568, "b": 7.35, "c": 8.329, "beta": 117.64}, "sites": [["Si", "4e", 0.1023, 0.2307, 0.4088], ["H", "4e", 0.2242, 0.0797, 0.9434], ["H", "4e", 0.2435, 0.7198, 0.2343], ["H", "4e", 0.3268, 0.1087, 0.3775], ["F", "4e", 0.1026, 0.1629, 0.5943]], "relaxed_in": "r²SCAN+rVV10", "starting_structure": "a calculated one from the Materials Project"}, "ground_state": {"method": "r²SCAN+rVV10", "program": "dft", "energy_above_hull_meV_per_atom": 32, "magnetic_order": "none"}, "run_times": {"this_property": ["r²SCAN+rVV10 single point with electric field gradients (20 atoms, 175 k-points): 6 s on 16 vCPUs (AMD EPYC)."]}}